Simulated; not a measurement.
{"formula": "CaLa2Ga3", "space_group": "P4/mmm", "property": "Bader charges", "method": {"name": "r²SCAN, with Bader's analysis of the density", "program": "our DFT code", "known_error": "In our tests on over 100 crystals, our DFT code's and VASP's mean charges of an element differed by 0.01 e in the median, and by about 0.3 e at most, in perchlorates, where our DFT code's match a calculation with all the electrons."}, "notes": ["A Bader charge is not an oxidation state: in a salt it's usually smaller, and in an alloy it also counts how the atoms share the space.", "Our own script averages the atoms' charges, and gives any maximum of the density on a bond between two like atoms of a non-metal or metalloid to those atoms.", "Electrons between the atoms, as in an electride, count as an atom's unless the density has a maximum there."], "values": {"mean_charges_e": {"Ca": 1.31, "La": 1.21, "Ga": -1.24}, "mean_basin_volumes_Å3": {"Ca": 14.6, "La": 24.9, "Ga": 30.6}}, "structure": {"cell": {"a": 3.692, "c": 11.455}, "sites": [["Ca", "1a", 0, 0, 0], ["La", "2g", 0, 0, 0.3264], ["Ga", "1d", 0.5, 0.5, 0.5], ["Ga", "2h", 0.5, 0.5, 0.153]], "relaxed_in": "r²SCAN", "starting_structure": "a calculated one from the Alexandria database"}, "ground_state": {"method": "r²SCAN", "program": "our DFT code", "energy_above_hull_meV_per_atom": 103, "magnetic_order": "none"}, "run_times": {"this_property": ["Our DFT code, r²SCAN single point with Bader charges (6 atoms, 588 k-points): 19 s on 4 vCPUs (AMD EPYC)."]}}